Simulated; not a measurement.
{"formula": "CaGeO3", "space_group": "Pnma", "property": "Raman spectrum", "method": {"name": "harmonic modes at Γ, from force constants, Born charges and Raman tensors by perturbation theory in r²SCAN, with Placzek's formula for a powder's areas at 532 nm and 300 K, off resonance", "program": "The DFT code, with our own scripts for the modes, their symmetries and their areas", "known_error": "In our tests on 40 insulators, half of 110 measured Raman lines were met within 1.4%, and nine in ten within 7%; the line of largest area was the one that is measured strongest in 8 of 10 crystals (whose spectra we took from memory), and no efficiency was set against a measured one."}, "notes": ["Strongest means of largest area. Widths aren't calculated, and a narrow line may stand taller.", "Only a few kinds of bond are examined in naming a mode's motion, so it may also stretch others.", "The remaining notes are on the crystal's structure and ground state.", "A real form can lie above another if it is made at high pressure or temperature. DFT can also misrank two forms, as r²SCAN puts rutile above anatase, and hcp Co above bcc.", "The gap in r²SCAN is typically 20 to 30% too narrow, by our tests."], "caution": "Some of these results are doubtful; see the notes after them.", "values": {"lines_allowed_by_symmetry": 24, "strongest_line_cm-1": 337, "strongest_line_percent_of_area": 29, "strongest_line_efficiency_1e-9_per_cm_per_sr": 24, "total_efficiency_1e-9_per_cm_per_sr": 84, "lines": [{"frequency_cm-1": 159, "symmetry": "Ag", "area_percent_of_strongest": 54, "kinetic_energy_and_motion": "Ca 66%, O 34%"}, {"frequency_cm-1": 182, "symmetry": "Ag", "area_percent_of_strongest": 20, "kinetic_energy_and_motion": "O 67%, Ca 33%"}, {"frequency_cm-1": 187, "symmetry": "B2g", "area_percent_of_strongest": "<1", "kinetic_energy_and_motion": "O 70%, Ca 30%"}, {"frequency_cm-1": 194, "symmetry": "B2g", "area_percent_of_strongest": "<1", "kinetic_energy_and_motion": "Ca 68%, O 32%"}, {"frequency_cm-1": 196, "symmetry": "B1g", "area_percent_of_strongest": 13, "kinetic_energy_and_motion": "O 92%"}, {"frequency_cm-1": 231, "symmetry": "B3g", "area_percent_of_strongest": 5, "kinetic_energy_and_motion": "Ca 95%"}, {"frequency_cm-1": 246, "symmetry": "B2g", "area_percent_of_strongest": 11, "kinetic_energy_and_motion": "Ca 96%"}, {"frequency_cm-1": 263, "symmetry": "B1g", "area_percent_of_strongest": "<1", "kinetic_energy_and_motion": "Ca 74%, O 26%"}, {"frequency_cm-1": 267, "symmetry": "Ag", "area_percent_of_strongest": 28, "kinetic_energy_and_motion": "Ca 83%, O 17%"}, {"frequency_cm-1": 287, "symmetry": "Ag", "area_percent_of_strongest": 58, "kinetic_energy_and_motion": "O 92%"}, {"frequency_cm-1": 337, "symmetry": "Ag", "area_percent_of_strongest": 100, "kinetic_energy_and_motion": "O 90%"}, {"frequency_cm-1": 354, "symmetry": "B3g", "area_percent_of_strongest": 3, "kinetic_energy_and_motion": "O 95%"}, {"frequency_cm-1": 381, "symmetry": "B1g", "area_percent_of_strongest": 8, "kinetic_energy_and_motion": "O 86%"}, {"frequency_cm-1": 404, "symmetry": "B2g", "area_percent_of_strongest": "<1", "kinetic_energy_and_motion": "O 96%"}, {"frequency_cm-1": 437, "symmetry": "B1g", "area_percent_of_strongest": 4, "kinetic_energy_and_motion": "O 100%; stretches Ge–O"}, {"frequency_cm-1": 441, "symmetry": "B3g", "area_percent_of_strongest": 14, "kinetic_energy_and_motion": "O 100%; stretches Ge–O"}, {"frequency_cm-1": 452, "symmetry": "Ag", "area_percent_of_strongest": 4, "kinetic_energy_and_motion": "O 100%; stretches Ge–O"}, {"frequency_cm-1": 463, "symmetry": "B2g", "area_percent_of_strongest": 1, "kinetic_energy_and_motion": "O 99%"}, {"frequency_cm-1": 492, "symmetry": "B3g", "area_percent_of_strongest": 8, "kinetic_energy_and_motion": "O 100%"}, {"frequency_cm-1": 501, "symmetry": "Ag", "area_percent_of_strongest": 6, "kinetic_energy_and_motion": "O 100%"}, {"frequency_cm-1": 524, "symmetry": "B2g", "area_percent_of_strongest": 2, "kinetic_energy_and_motion": "O 99%"}, {"frequency_cm-1": 726, "symmetry": "B1g", "area_percent_of_strongest": 6, "kinetic_energy_and_motion": "O 96%; stretches Ge–O"}, {"frequency_cm-1": 760, "symmetry": "B2g", "area_percent_of_strongest": "<1", "kinetic_energy_and_motion": "O 100%; stretches Ge–O"}, {"frequency_cm-1": 794, "symmetry": "B3g", "area_percent_of_strongest": "<1", "kinetic_energy_and_motion": "O 100%; stretches Ge–O"}], "optical_modes_by_where_symmetry_allows_them": {"Raman": "7Ag + 5B1g + 7B2g + 5B3g", "infrared": "9B1u + 7B2u + 9B3u", "neither Raman nor infrared": "8Au"}, "mean_electronic_permittivity": 4.08}, "structure": {"cell": {"a": 5.285, "b": 7.449, "c": 5.261}, "sites": [["Ca", "4c", 0.035, 0.25, 0.493], ["Ge", "4a", 0, 0, 0], ["O", "4c", 0.4882, 0.25, 0.5676], ["O", "8d", 0.2145, 0.5351, 0.7136]], "relaxed_in": "r²SCAN", "starting_structure": "a calculated one from the Materials Project"}, "ground_state": {"method": "r²SCAN", "program": "dft", "energy_above_hull_meV_per_atom": 65, "magnetic_order": "none"}, "notes_on_the_results": {"notes": ["In the vibration at 337 cm⁻¹, with the largest move of an atom taken as 0.1 Å, the first-order changes of length include −0.01 to +0.03 Å for Ge–O (1.90 Å long) and −0.08 to +0.12 Å for Ca–O (2.32 to 2.60 Å long, and changing most at 2.43).", "For the three strongest lines, the sites with at least 15% of the kinetic energy are: O1 (52%) and O2 (38%) in the Ag line at 337 cm⁻¹; O1 (64%) and O2 (28%) in the Ag line at 287 cm⁻¹; Ca (66%) and O2 (34%) in the Ag line at 159 cm⁻¹. An element's sites are numbered in the structure's order.", "With a least direct gap of only 2.96 eV in r²SCAN, the Raman strengths are rough, and in our test a gap of 1.2 eV gave ZnO the wrong strongest line. They grow fast as a gap narrows, so any error in the gap shows in them, and a laser of 2.33 eV that is near the real gap, or above it, gives other strengths, by resonance.", "A separate calculation of its harmonic spectrum, by frozen waves, found no imaginary mode at its own wavevectors.", "The remaining notes are on the crystal's structure and ground state.", "The crystal lies 65 meV per atom above another structure of this formula, one from the Materials Project in space group I4_1/a."]}, "run_times": {"this_property": ["r²SCAN DFPT Γ-point phonons, permittivity and Born charges with their ground state (20 atoms, 72 k-points, further k-points of its own for the field's response): 61 s on 16 vCPUs (AMD EPYC).", "r²SCAN DFPT Raman tensors and χ⁽²⁾ with their ground state (20 atoms, 75 k-points, further k-points of its own for the field's response): 99 s on 16 vCPUs (AMD EPYC).", "Together these used 43 vCPU-minutes."]}}